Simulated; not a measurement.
{"formula": "Sr3Hf2ZrAs6", "space_group": "C2/m", "property": "Bader charges", "method": {"name": "r²SCAN, with Bader's analysis of the density", "program": "our DFT code", "known_error": "In our tests on over 100 crystals, our DFT code's and VASP's mean charges of an element differed by 0.01 e in the median, and by about 0.3 e at most, in perchlorates, where our DFT code's match a calculation with all the electrons."}, "notes": ["A Bader charge is not an oxidation state: in a salt it's usually smaller, and in an alloy it also counts how the atoms share the space.", "Our own script averages the atoms' charges, and gives any maximum of the density on a bond between two like atoms of a non-metal or metalloid to those atoms.", "Electrons between the atoms, as in an electride, count as an atom's unless the density has a maximum there.", "The values leave out spin–orbit coupling."], "values": {"mean_charges_e": {"Sr": 1.39, "Hf": 1.89, "Zr": 1.85, "As": -1.64}, "mean_basin_volumes_Å3": {"Sr": 19.0, "Hf": 14.7, "Zr": 14.8, "As": 32.7}}, "structure": {"cell": {"a": 6.975, "b": 12.08, "c": 7.425, "beta": 108.24}, "sites": [["Sr", "2a", 0, 0, 0], ["Sr", "4g", 0, 0.3341, 0], ["Hf", "4h", 0, 0.1668, 0.5], ["Zr", "2d", 0, 0.5, 0.5], ["As", "4i", 0.2347, 0, 0.7108], ["As", "8j", 0.2382, 0.3322, 0.7113]], "relaxed_in": "r²SCAN", "starting_structure": "a calculated one from the Alexandria database"}, "ground_state": {"method": "r²SCAN", "program": "our DFT code", "energy_above_hull_meV_per_atom": 0, "magnetic_order": "none"}, "run_times": {"this_property": ["Our DFT code, r²SCAN single point with Bader charges (12 atoms, 288 k-points): 22 s on 16 vCPUs (AMD EPYC)."]}}